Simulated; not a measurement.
{"formula": "Ga2TeSeS", "space_group": "Cc", "property": "band gap under pressure", "method": {"name": "r²SCAN+rVV10, from cells of slightly less and more volume with the shape and atoms relaxed, at 0 K", "program": "dft", "known_error": "In our tests of r²SCAN on nine mostly stiff crystals without moments, the gap's dE/d ln V was on average 1.0 eV from the measured one and its dE/dP 7 meV per GPa, though a soft crystal's error per GPa can be many times that."}, "notes": ["The slopes leave out spin–orbit coupling, which can change them.", "The remaining notes are on the crystal's structure and ground state.", "The gap in r²SCAN+rVV10 is typically 20 to 30% too narrow, by our tests.", "With spin–orbit coupling a gap in r²SCAN+rVV10 is usually too narrow, so it needn't be nearer the real one than the gap without."], "values": {"gap_slope_with_pressure_meV_per_GPa": 43.4, "gap_slope_with_log_volume_eV": -1.42, "least_direct_gap_slope_with_log_volume_eV": -1.42, "hydrostatic_bulk_modulus_GPa": 32.6}, "structure": {"cell": {"a": 11.988, "b": 6.655, "c": 7.566, "beta": 120.22}, "sites": [["Ga", "4a", 0, 0.0626, 0], ["Ga", "4a", 0.1487, 0.3997, 0.4877], ["Te", "4a", 0.3522, 0.3692, 0.1042], ["Se", "4a", 0.0201, 0.414, 0.112], ["S", "4a", 0.1892, 0.0902, 0.6132]], "relaxed_in": "r²SCAN+rVV10", "starting_structure": "a calculated one from the Open Quantum Materials Database"}, "ground_state": {"method": "r²SCAN+rVV10", "program": "dft", "energy_above_hull_meV_per_atom": 40, "band_gap_eV": 1.89, "band_gap_with_spin_orbit_eV": 1.74, "magnetic_order": "none"}, "notes_on_the_results": {"notes": ["With 2% less and more volume (steps of 0.02 in ln V), and the shape and atoms relaxed, the pressure changes by +0.69 and −0.62 GPa, which is a bulk modulus of 32.6 GPa. Each 1% of volume changes a by 0.55%, b by 0.15% and c by 0.28%, and the angles too.", "The r²SCAN+rVV10 gap changes by +27 meV when squeezed and by −29 meV when stretched, so dE/d ln V is −1.42 eV and dE/dP is 43.4 meV per GPa.", "The gap stays direct, so the least direct gap has nearly the same slope."]}, "run_times": {"this_property": ["r²SCAN+rVV10 relaxation in a fixed cell, 7 runs (10 atoms, 144 k-points): from 14 s to 79 s (both of those: 5 steps) on 16 vCPUs, summing to 4.1 min.", "r²SCAN+rVV10 single point with band energies, 3 runs (10 atoms, 36 k-points, bands at 50 k-points): 4 to 14 s each on 16 vCPUs, summing to 30 s.", "Together these used 74 vCPU-minutes."]}}